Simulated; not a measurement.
{"formula": "Ca4Mg3In", "space_group": "R-3m", "property": "orbital make-up of the electronic states", "method": {"name": "r²SCAN, with Löwdin's projections of the states", "program": "our DFT code", "known_error": "In our tests on 61 crystals, our DFT code and VASP agreed within 0.05 eV on a centre and 1 point on a share nine times in ten, but another choice of orbitals often changes a share by 10 to 60% of itself, and typically moves a centre by 0.1 eV, or by 0.3 for an early metal's d and 0.7 for a metal's p."}, "notes": ["Our DFT code projects the states on free atoms' orbitals, made orthogonal by Löwdin's method, and our own script averages over energy, so counts and shares are approximate.", "A shell's centre is the mean energy of the middle 80% of its filled states, over all its element's atoms, and its marks are the means around their 10% and 90% points. Its count includes its share of the bonds, so a formally empty shell has one too.", "Energies are from the Fermi level, and states are counted down to −17 eV. A shell may have gaps between its marks, so its centre is a mean and needn't be a level. Weight in a distant band can pull a mark far out, and the centre too.", "Densities of states are of both spins, and are converged to about 5%, except beside narrow peaks and in dips. Those at the Fermi level are averaged over about 0.1 eV, so beside a steep edge they take in its tail.", "The rest of the states lies in shells that aren't named, such as most elements' outer s, or in no orbital, as between the atoms. Most metals' empty p shells aren't projected on, so their neighbours' counts and shares take in part of that weight.", "The empty d shell of Ca is projected on for the shares, and not for the counts.", "The d shell of Ca is wide enough to take in part of the neighbours' states, so its weight at the Fermi level can be too high.", "These states are calculated without spin–orbit coupling, which would split In 5p."], "values": {"filled_shells": {"In 5s": {"electrons_per_atom": 1.7, "centre_eV": -5.19, "lower_mark_eV": -6.0, "upper_mark_eV": -2.5}, "In 5p": {"electrons_per_atom": 3.7, "centre_eV": -1.28, "lower_mark_eV": -3.0, "upper_mark_eV": -0.4}}, "states_at_the_fermi_level_per_eV_per_atom": 0.7, "mean_states_per_eV_per_atom_in_ranges_from_the_fermi_level": {"−1.5 to 0 eV": 0.62, "−0.3 to 0 eV": 0.71, "0 to 0.3 eV": 0.61, "0 to 1.5 eV": 0.58}, "shares_at_the_fermi_level_percent": {"Ca 3d": 50, "In 5p": 10, "the rest": 39}, "states_at_the_fermi_level_per_eV_per_atom_of_its_element": {"Ca 3d": 0.7, "In 5s": 0.013, "In 5p": 0.57}}, "structure": {"cell": {"a": 5.54, "c": 27.304}, "sites": [["Ca", "6c", 0, 0, 0.1278], ["Ca", "6c", 0, 0, 0.3781], ["Mg", "3a", 0, 0, 0], ["Mg", "6c", 0, 0, 0.2533], ["In", "3b", 0, 0, 0.5]], "relaxed_in": "r²SCAN", "starting_structure": "a calculated one from the Alexandria database"}, "ground_state": {"method": "r²SCAN", "program": "our DFT code", "energy_above_hull_meV_per_atom": 40, "magnetic_order": "none"}, "notes_on_the_results": {"notes": ["Within 1.5 eV of the Fermi level the density of states, per eV and atom and averaged over about 0.1 eV, is highest (1.00) at −0.75 eV. It stays above half of that from −1.13 to −0.48 eV. Within 1.5 eV of the Fermi level it is lowest (0.36) at the lower end of that range."]}, "run_times": {"this_property": ["Our DFT code, r²SCAN single point with density of states, 2 runs (8 atoms, 8×8×8 k-mesh, 14×14×14 k-mesh for the density of states): 18 to 27 s each on 16 vCPUs (AMD EPYC).", "Of these, the runs added for the analysis of the shells (methods run: r²SCAN) used 7.2 vCPU-minutes.", "Of these, the runs added for the analysis of the Fermi level (methods run: r²SCAN) used 4.8 vCPU-minutes.", "A calculation may also rest on runs that weren't added for it."]}}